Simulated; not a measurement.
{"formula": "C16H10I2O2", "space_group": "C2/c", "property": "spin–orbit splittings at the band edges", "method": {"name": "r²SCAN with spin–orbit coupling", "program": "dft", "known_error": "In our tests on 11 semiconductors with no atom heavier than tellurium, r²SCAN's split-off energies were typically 5% under the measured ones (in Carrier and Wei, arXiv:cond-mat/0403409), while its gaps are usually too narrow, and its spin splittings have had only one test against measurement (Sakano et al., arXiv:1205.3005)."}, "notes": ["The bands, and so the gap, were made self-consistent with spin–orbit coupling, with no atom moved.", "The crystal has an inversion, which with time reversal keeps every level twofold, so no band's spins are split.", "Coordinates of k are in the reciprocal axes of the conventional cell.", "The remaining notes are on the crystal's structure and ground state.", "In a crystal of molecules, the gap in r²SCAN+rVV10 was typically 35 to 45% narrower than by G₀W₀ in our tests."], "values": {"r²SCAN_gap_without_the_coupling_eV": 2.33, "r²SCAN_gap_with_the_coupling_eV": 2.26, "valence_top_at": "near k = (0.04, 0.13, −0.04)", "conduction_bottom_at": "zone-boundary point k = (1, 0, 0)", "valence_spin_splitting_meV": 0, "valence_spin_splitting_coefficient_α_eV_Å": 0, "conduction_spin_splitting_meV": 0, "conduction_spin_splitting_coefficient_α_eV_Å": 0}, "structure": {"cell": {"a": 14.956, "b": 7.084, "c": 14.028, "beta": 92.09}, "sites": [["C", "8f", 0.0159, 0.0661, 0.2949], ["C", "8f", 0.027, 0.2431, 0.354], ["C", "8f", 0.1181, 0.3116, 0.377], ["C", "8f", 0.1327, 0.4254, 0.4577], ["C", "8f", 0.1889, 0.2702, 0.318], ["C", "8f", 0.2171, 0.4987, 0.4785], ["C", "8f", 0.213, 0.0397, 0.5814], ["C", "8f", 0.2271, 0.1543, 0.6612], ["H", "8f", 0.0783, 0.4535, 0.5046], ["H", "8f", 0.1471, 0.0187, 0.0654], ["H", "8f", 0.1775, 0.1828, 0.2553], ["H", "8f", 0.1722, 0.1863, 0.707], ["H", "8f", 0.2283, 0.4154, 0.0418], ["O", "8f", 0.0401, 0.3191, 0.1172], ["I", "8f", 0.0483, 0.1758, 0.8749]], "relaxed_in": "r²SCAN+rVV10", "starting_structure": "a measured one from the Crystallography Open Database"}, "ground_state": {"method": "r²SCAN+rVV10", "program": "dft", "energy_above_hull_meV_per_atom": 271, "magnetic_order": "none"}, "notes_on_the_results": {"notes": ["Without the coupling, neither edge is a threefold level that lies clear of the other bands, so no split-off energy is given.", "The remaining notes are on the crystal's structure and ground state.", "Its volume ends 6% smaller than in the measured structure from which it began. The calculation leaves out thermal and zero-point expansion."]}, "run_times": {"this_property": ["r²SCAN single point, 2 runs (60 atoms): 13 s (72 k-points) and 16 s (16 k-points) on 16 vCPUs.", "r²SCAN single point with band energies, 2 runs (60 atoms, 16 k-points): 18 s (bands at 55 k-points) and 29 s (bands at 13 k-points) on 16 vCPUs.", "r²SCAN+SOC single point with band energies (60 atoms, 16 k-points, with a search for the band edges over many further k-points): 24 s on 16 vCPUs (AMD EPYC).", "Together these used 27 vCPU-minutes."]}}